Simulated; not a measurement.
{"formula": "La4Y5", "space_group": "I4/mmm", "property": "plasma frequency and Fermi velocity", "method": {"name": "r²SCAN", "program": "The DFT code and BoltzTraP2 26.3.1", "known_error": "In our tests on 28 metals, its plasma frequencies missed the measured ones by 13% in the median and were mostly too high, most of all in the magnets Fe and FeSn, at 1.7 and 2.6 times the measured."}, "notes": ["BoltzTraP2 interpolated the bands from 790 irreducible k-points. The sums over the Fermi surface are at 300 K, without spin–orbit coupling, averaged over magnetic domains. The plasma frequency is Drude's, unscreened. All electrons are taken to have one mean free path λ, which isn't calculated. Correlations that make electrons heavier are left out.", "These are the figures of the magnetic order that is given, and can change much with that order.", "The remaining notes are on the crystal's structure and ground state.", "r²SCAN can give a metal moments that are too large, or that the real one lacks, and can choose the wrong order."], "caution": "The crystal's structure or ground state is in some doubt; see the notes after the results.", "values": {"plasma_frequency_eV": 2.6, "rms_fermi_velocity_1e5_m_per_s": 3.12, "resistivity_times_mean_free_path_1e-16_ohm_m2": 24.0, "lowest_plasma_frequency_eV": 2.4, "highest_plasma_frequency_eV": 2.97, "resistivity_times_mean_free_path_along_best_axis_1e-16_ohm_m2": 18.4, "resistivity_times_mean_free_path_along_worst_axis_1e-16_ohm_m2": 28.4, "spin_polarisation_of_current_percent": 9}, "structure": {"cell": {"a": 11.035, "c": 5.288}, "sites": [["La", "8i", 0.3338, 0, 0], ["Y", "2a", 0, 0, 0], ["Y", "8h", 0.3326, 0.3326, 0]], "relaxed_in": "r²SCAN", "starting_structure": "a calculated one from the Alexandria database"}, "ground_state": {"method": "r²SCAN", "program": "dft", "energy_above_hull_meV_per_atom": 39, "magnetic_order": "ferromagnetic"}, "notes_on_the_results": {"notes": ["The plasma frequency is 2.40 eV in the ab plane and 2.97 along c, with a root mean square of 2.60.", "The resistivity times λ is 28.4 × 10⁻¹⁶ Ω m² in the ab plane and 18.4 along c, with a harmonic mean of 24.0.", "The mean plasma frequency is 1.93 eV for the majority spin and 1.75 eV for the minority spin, which add in squares. In these sums the two spins have 0.64 and 0.31 states per eV and atom, with root-mean-square velocities of 2.81 and 3.66 × 10⁵ m/s. With one relaxation time, the current's spin polarisation is 9%, in favour of the majority spin.", "The remaining notes are on the crystal's structure and ground state.", "In its magnetic order, a distortion strains the crystal by up to 1.3% and shifts atoms by up to 0.02 Å, which is averaged out in the structure that is given."]}, "run_times": {"this_property": ["r²SCAN single point with band energies, 7 runs (9 atoms, 320 k-points, spin-polarised): from 24 s (bands at 48 k-points) to 97 s (bands at 305 k-points) on 16 vCPUs, summing to 6.8 min.", "BoltzTraP2, band interpolation and Boltzmann transport, 4 runs (9 atoms, 21 bands): from 5 s (48 irreducible k-points) to 10 s (790 irreducible k-points) on 4 vCPUs (AMD EPYC), summing to 27 s.", "Together these used 1.9 vCPU-hours."]}}